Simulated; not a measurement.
{"formula": "Li5Ni3Mn2O10", "space_group": "P-1", "property": "relaxed structure and formation energy", "method": {"name": "r²SCAN+U (U = 2.4 eV on Ni and 1.7 eV on Mn)", "program": "dft", "known_error": "On oxides and halides with a U in our tests, it missed measured formation enthalpies by 0.03 eV per atom and volumes by 1% on average. Its competing phases and elements may have used any of our builds. Put on one zero, their energies agreed within 0.13 meV per atom in nine of ten, but about one magnetic run in fifty ended in another state."}, "notes": ["A learned potential took the relaxation's first steps, and DFT finished it. No distortion of lower symmetry was looked for, except any that an order of spins or orbitals brings, so the crystal may be unstable against one.", "The hull is built from a list of measured and predicted phases of these elements, in the same method. Most of those were relaxed by a learned potential and then loosely by DFT, which in a few left the potential's cell as it was.", "The energies of the metals with a U, and of O₂, F₂ and Cl₂, each have a shift that is fitted to measured formation enthalpies.", "A label such as Li1 counts that element's sites, in the structure's order.", "The formation energy is relative to bcc Li, Ni's fitted energy, Mn's fitted energy and O₂'s fitted energy.", "Our list of phases has no other structure of this formula, so none was compared.", "The relaxed crystal is itself among the listed phases, one from the Materials Project.", "Its gap is called direct or indirect in the zone of the magnetic cell, which is twice as large as the crystal's primitive cell and folds its bands.", "In our tests on oxides, the gap in r²SCAN with a U missed measured ones by 0.5 eV on average, and was about as often too wide as too narrow.", "r²SCAN+U can choose the wrong magnetic order, or give one to a crystal that really has none."], "caution": "Some of these results are doubtful; see the notes after them.", "structure": {"cell": {"a": 5.008, "b": 5.02, "c": 7.561, "alpha": 109, "beta": 101.34, "gamma": 100.74}, "sites": [["Li", "1a", 0, 0, 0], ["Li", "2i", 0.1074, 0.2122, 0.7155], ["Li", "2i", 0.2834, 0.5941, 0.0959], ["Ni", "1f", 0.5, 0, 0.5], ["Ni", "2i", 0.1951, 0.3937, 0.3964], ["Mn", "2i", 0.3996, 0.8002, 0.8055], ["O", "2i", 0.0712, 0.6142, 0.8428], ["O", "2i", 0.1793, 0.8089, 0.5664], ["O", "2i", 0.2803, 0.0102, 0.2651], ["O", "2i", 0.3686, 0.1759, 0.9586], ["O", "2i", 0.4498, 0.4262, 0.6581]], "relaxed_in": "r²SCAN+U (U = 2.4 eV on Ni and 1.7 eV on Mn)", "before_relaxation": {"source": "a calculated one from the Materials Project", "space_group": "P-1", "cell": {"a": 5.077, "b": 5.099, "c": 7.699, "alpha": 109.13, "beta": 101.44, "gamma": 100.71}, "sites": [["Li", "1a", 0, 0, 0], ["Li", "2i", 0.1031, 0.2103, 0.7115], ["Li", "2i", 0.2844, 0.5946, 0.0964], ["Ni", "1f", 0.5, 0, 0.5], ["Ni", "2i", 0.1957, 0.3935, 0.397], ["Mn", "2i", 0.3999, 0.8011, 0.8052], ["O", "2i", 0.0689, 0.6132, 0.8414], ["O", "2i", 0.1749, 0.806, 0.5666], ["O", "2i", 0.2806, 0.0108, 0.2637], ["O", "2i", 0.3694, 0.1768, 0.9586], ["O", "2i", 0.4496, 0.4261, 0.6565]]}}, "values": {"formation_energy_eV_per_atom": -1.848, "energy_above_hull_meV_per_atom": 20, "band_gap_eV": 0.65, "gap_is_direct": false, "least_direct_gap_eV": 0.68, "density_g_per_cm3": 4.7, "volume_Å3_per_atom": 8.48, "magnetic_order": "antiferromagnetic", "kind_of_order_is_decided_in_this_method": true, "net_moment_μB_per_formula_unit": 0.0, "dimensions_of_bonding": 3, "is_polar": false, "nearest_neighbours_Å": {"Mn–O": 1.85, "Ni–O": 1.92, "Li–O": 1.99}, "neighbours": {"Li1, Li2 and Li3": "6 O at 1.99 to 2.28 Å [LiO₆ octahedron, uneven bonds, angles 81 to 99°]", "Ni1": "6 O (2 at 1.92, 2 at 1.95 and 2 at 2.17 Å) [NiO₆ octahedron, uneven bonds, angles 84 to 96°]", "Ni2": "6 O at 2.01 to 2.09 Å [NiO₆ octahedron, angles 82 to 96°]", "Mn": "6 O at 1.85 to 1.96 Å [MnO₆ octahedron, angles 83 to 94°]", "O1": "1 Mn at 1.85 Å, 4 Li at 1.99 to 2.10 Å and 1 Ni at 2.01 Å", "O2 and O5": "1 Mn at 1.94 Å, 3 Ni at 1.95 to 2.17 Å and 2 Li at 2.05 to 2.28 Å", "O3": "2 Ni at 1.92 and 2.03 Å, 1 Mn at 1.96 Å and 3 Li (1 at 2.07, 1 at 2.11 and 1 at 2.19 Å)", "O4": "2 Mn at 1.88 and 1.92 Å and 4 Li at 2.02 to 2.18 Å"}, "shortest_distances_of_other_pairs_Å": {"Li–Li": 2.74, "Mn–Mn": 2.82, "Li–Mn": 2.83, "Li–Ni": 2.84, "Ni–Ni": 2.88, "Ni–Mn": 2.88}, "lowest_mixture_of_other_formulas": [{"formula": "Li2MnO3", "space_group": "C2/m", "share_of_atoms": 0.6, "formation_energy_eV_per_atom": -2.198, "structure_is_from": "the Materials Project"}, {"formula": "NiO", "space_group": "Fm-3m", "share_of_atoms": 0.25, "formation_energy_eV_per_atom": -1.234, "structure_is_from": "the Materials Project"}, {"formula": "Li2NiO3", "space_group": "C2/m", "share_of_atoms": 0.15, "formation_energy_eV_per_atom": -1.604, "structure_is_from": "the Materials Project"}], "energy_above_that_mixture_meV_per_atom": 20}, "notes_on_the_results": {"notes": ["Through its 6 O, Li1 shares edges with 6 Li, 2 Ni and 4 Mn, and corners with 4 Li (Li–O–Li 171°) and 2 Ni. Through its 6 O, Li2 shares edges with 5 Li, 5 Ni and 2 Mn, and corners with 1 Li (Li–O–Li 171°), 2 Ni and 3 Mn. Through its 6 O, Li3 shares edges with 7 Li, 2 Ni and 3 Mn, and corners with 1 Li (Li–O–Li 171°), 3 Ni and 2 Mn. Through its 6 O, Ni1 shares edges with 6 Li, 4 Ni and 2 Mn, and corners with 2 Li, 2 Ni (Ni–O–Ni 172°) and 2 Mn. Through its 6 O, Ni2 shares edges with 5 Li, 4 Ni and 3 Mn, and corners with 5 Li and 1 Ni (Ni–O–Ni 172°). Through its 6 O, Mn shares edges with 7 Li, 4 Ni and 1 Mn, and corners with 5 Li and 1 Ni.", "Occupations of the d shells' natural orbitals, out of 1 for each spin, with U = 1.7 eV on Mn and 2.4 eV on Ni: Ni1, majority 1.00 × 3, 0.98, 0.77 and minority 1.00 × 2, 0.99, 0.28, 0.16; Ni2, majority 1.00 × 3, 0.99, 0.96 and minority 1.00, 0.99 × 2, 0.18, 0.16; Mn, majority 1.00 × 2, 0.99, 0.51, 0.48 and minority 0.32, 0.31, 0.14, 0.13, 0.11.", "The electrons with a U may settle in several states, and this is the lowest that a search found in this cell."]}, "run_times": {"relaxation_and_ground_state": ["The learned potential PET-OMat, first guess at the structure, which DFT may not use (20 atoms): 8 s on 4 vCPUs (AMD EPYC).", "r²SCAN+U single point, 3 runs (spin-polarised): from 32 s (20 atoms, 72 k-points) to 51 s (40 atoms, 24 k-points, light settings) on 4 vCPUs (Intel Xeon), summing to 1.9 min.", "r²SCAN+U single point, 8 runs (spin-polarised): from 14 s (40 atoms, 24 k-points, light settings) to 48 s (40 atoms, 150 k-points) on 16 vCPUs (AMD EPYC), summing to 3.0 min.", "r²SCAN+U single point, 2 runs (spin-polarised): 4 s (20 atoms, 270 k-points) and 5 s (40 atoms, 150 k-points) on one H100 GPU.", "r²SCAN+U search for the lowest filling of the orbitals, 2 runs (spin-polarised, light settings): 23 s (20 atoms, 18 k-points) and 29 s (40 atoms, 12 k-points) on 4 vCPUs (Intel Xeon 6975P-C).", "r²SCAN+U relaxation (20 atoms, 120 k-points, spin-polarised, 7 steps): 5 s on one H100 GPU.", "r²SCAN+U relaxation, 3 runs (spin-polarised): from 22 s (20 atoms, 120 k-points, 7 steps) to 62 s (40 atoms, 64 k-points, 6 steps) on 16 vCPUs (AMD EPYC), summing to 2.4 min.", "r²SCAN+U single point, 48 runs (light settings): from 16 s (20 atoms, 120 k-points) to 58 s (20 atoms, 160 k-points, spin-polarised) on 16 vCPUs, summing to 24 min.", "r²SCAN+U relaxation (40 atoms, 64 k-points, spin-polarised, 8 steps): 2.3 min on 16 vCPUs (Intel Xeon).", "r²SCAN+U single point with band energies (40 atoms, 150 k-points, bands at 251 k-points, spin-polarised): 7 s on one H100 GPU.", "r²SCAN+U single point with band energies, 2 runs (40 atoms, 150 k-points, spin-polarised): 56 s (bands at 15 k-points) and 73 s (bands at 52 k-points) on 16 vCPUs (AMD EPYC).", "Together these used 9.2 vCPU-hours and 22 s of an H100."]}}